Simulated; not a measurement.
{"material": "amorphous NbYO₄ on GaN", "family": "amorphous insulators on GaN and silicon carbide", "design": {"channel": "GaN", "host": "Y", "guest": "Nb", "share": 0.5, "nitrogen": 0}, "what": "one periodic stack of amorphous NbYO₄ and GaN(0001), with two interfaces", "formula": "Ga120Nb17Y17H18N120O77", "method": "Quenched from the melt with the learned potential PET-MAD, and partly relaxed in r²SCAN with the channel's inner planes held. The barriers use this stack's line-up, HSE06 edges for the channel, and dielectric-dependent PBE0 edges for the vibrating glass. The channel is two mirrored halves, whose backs are capped with hydrogen and face each other across a gap.", "check_against_measurements": {"summary": "Barriers for holes were compared with 18 photoemission values from three groups, mostly of simple oxides on GaN. A change of insulator within one group's values was 0.63 eV off, against 1.03 eV for predicting no change, but among the metal oxides alone it was hardly better than predicting no change. Barriers for electrons failed the same check (1.6 eV off, no better than no change), and oxynitrides, the interface's own dipole and the other properties are unchecked.", "properties": {"barrier for holes": {"bar": "missed, with an error in a change of 0.63 eV, where 0.5 was allowed and predicting no change gives 1.03", "least_change_taken_as_resolved": "0.65 eV"}}, "failed": {"barrier for electrons": "an error in a change of 1.63 eV, against a bar of 0.50 and 1.60 for predicting no change"}}, "known_limit": "Against 12 measured cases on GaN and SiC, ten of this method's conduction edges were within about 0.8 eV, as often high as low. MgO's was about 3 eV too low, and that of an oxide of Al and Ti 1.5 eV too high. So a change in the barrier for electrons between insulators was no better than predicting none.", "caveats": ["By our own rule, a cell is partly crystallised if its cations' strongest Bragg peak is over half a perfect crystal's. Glassy ones have 0.15 to 0.4 of it, and some lie between.", "The hybrid's gaps of these glasses can miss those of real films by about 2 eV either way. Silica's is 9.9 eV against a measured 8.9 (Afanas'ev and Stesmans, 2000), and MgO's barriers on GaN are 2.3 eV for holes and 0.1 for electrons, against a measured 1.2 and 2.8 (Supardan and colleagues, 2019)."], "quench_ps": 13.8, "partly_crystallised": false, "strongest_bragg_peak_of_the_cations": 0.25, "barriers_ev": {"electrons": 0.821, "holes": 1.479}, "r2scan_gap_at_one_k_point_ev": 2.411, "largest_force_left_ev_angstrom": 0.129, "structure_from_learned_potential": {"lattice_angstrom": [[9.567, 5.524, 0.0], [-9.567, 5.524, 0.0], [0.0, 0.0, 45.44]], "sites_fractional": [["Ga", 0.0033, 0.5086, 0.6198], ["Ga", 0.1697, 0.8401, 0.6186], ["Ga", 0.0038, 0.0065, 0.6167], ["Ga", 0.1638, 0.3384, 0.6161], ["Ga", 0.3385, 0.6739, 0.6157], ["Ga", 0.3334, 0.174, 0.6176], ["Ga", 0.5072, 0.5115, 0.6177], ["Ga", 0.6702, 0.8395, 0.6163], ["Ga", 0.5008, 0.0058, 0.6172], ["Ga", 0.6682, 0.3361, 0.6192], ["Ga", 0.8341, 0.6725, 0.6152], ["Ga", 0.8334, 0.1735, 0.6186], ["N", 0.17, 0.6736, 0.6036], ["N", 0.3349, 0.0067, 0.6039], ["N", 0.1689, 0.1741, 0.6025], ["N", 0.3358, 0.504, 0.6037], ["N", 0.5041, 0.8413, 0.6027], ["N", 0.5033, 0.3406, 0.6044], ["N", 0.6693, 0.6744, 0.6017], ["N", 0.8363, 0.0079, 0.604], ["N", 0.6664, 0.1705, 0.6034], ["N", 0.8343, 0.503, 0.6044], ["N", 0.0038, 0.8396, 0.6031], ["N", 0.9972, 0.3402, 0.6035], ["Ga", 0.1664, 0.6673, 0.5607], ["Ga", 0.3334, 0.0006, 0.5607], ["Ga", 0.1673, 0.1676, 0.56], ["Ga", 0.334, 0.5002, 0.5604], ["Ga", 0.5007, 0.8347, 0.56], ["Ga", 0.5008, 0.3342, 0.561], ["Ga", 0.6666, 0.6674, 0.5596], ["Ga", 0.8339, 0.0015, 0.5606], ["Ga", 0.6667, 0.1673, 0.5606], ["Ga", 0.8335, 0.4994, 0.561], ["Ga", 0.0012, 0.8345, 0.5603], ["Ga", 0.999, 0.3343, 0.5606], ["N", 0.0, 0.5, 0.5462], ["N", 0.1667, 0.8333, 0.5462], ["N", 0.0, 0.0, 0.5462], ["N", 0.1667, 0.3333, 0.5462], ["N", 0.3333, 0.6667, 0.5462], ["N", 0.3333, 0.1667, 0.5462], ["N", 0.5, 0.5, 0.5462], ["N", 0.6667, 0.8333, 0.5462], ["N", 0.5, 0.0, 0.5462], ["N", 0.6667, 0.3333, 0.5462], ["N", 0.8333, 0.6667, 0.5462], ["N", 0.8333, 0.1667, 0.5462], ["Ga", 0.0, 0.5, 0.5032], ["Ga", 0.1667, 0.8333, 0.5032], ["Ga", 0.0, 0.0, 0.5032], ["Ga", 0.1667, 0.3333, 0.5032], ["Ga", 0.3333, 0.6667, 0.5032], ["Ga", 0.3333, 0.1667, 0.5032], ["Ga", 0.5, 0.5, 0.5032], ["Ga", 0.6667, 0.8333, 0.5032], ["Ga", 0.5, 0.0, 0.5032], ["Ga", 0.6667, 0.3333, 0.5032], ["Ga", 0.8333, 0.6667, 0.5032], ["Ga", 0.8333, 0.1667, 0.5032], ["N", 0.1667, 0.6667, 0.4891], ["N", 0.3333, 1.0, 0.4891], ["N", 0.1667, 0.1667, 0.4891], ["N", 0.3333, 0.5, 0.4891], ["N", 0.5, 0.8333, 0.4891], ["N", 0.5, 0.3333, 0.4891], ["N", 0.6667, 0.6667, 0.4891], ["N", 0.8333, 1.0, 0.4891], ["N", 0.6667, 0.1667, 0.4891], ["N", 0.8333, 0.5, 0.4891], ["N", 0.0, 0.8333, 0.4891], ["N", 1.0, 0.3333, 0.4891], ["Ga", 0.1667, 0.6667, 0.446], ["Ga", 0.3333, 1.0, 0.446], ["Ga", 0.1667, 0.1667, 0.446], ["Ga", 0.3333, 0.5, 0.446], ["Ga", 0.5, 0.8333, 0.446], ["Ga", 0.5, 0.3333, 0.446], ["Ga", 0.6667, 0.6667, 0.446], ["Ga", 0.8333, 1.0, 0.446], ["Ga", 0.6667, 0.1667, 0.446], ["Ga", 0.8333, 0.5, 0.446], ["Ga", 0.0, 0.8333, 0.446], ["Ga", 1.0, 0.3333, 0.446], ["N", 0.0, 0.5, 0.4319], ["N", 0.1667, 0.8333, 0.4319], ["N", 0.0, 0.0, 0.4319], ["N", 0.1667, 0.3333, 0.4319], ["N", 0.3333, 0.6667, 0.4319], ["N", 0.3333, 0.1667, 0.4319], ["N", 0.5, 0.5, 0.4319], ["N", 0.6667, 0.8333, 0.4319], ["N", 0.5, 0.0, 0.4319], ["N", 0.6667, 0.3333, 0.4319], ["N", 0.8333, 0.6667, 0.4319], ["N", 0.8333, 0.1667, 0.4319], ["Ga", 0.0, 0.5, 0.3888], ["Ga", 0.1667, 0.8333, 0.3888], ["Ga", 0.0, 0.0, 0.3888], ["Ga", 0.1667, 0.3333, 0.3888], ["Ga", 0.3333, 0.6667, 0.3888], ["Ga", 0.3333, 0.1667, 0.3888], ["Ga", 0.5, 0.5, 0.3888], ["Ga", 0.6667, 0.8333, 0.3888], ["Ga", 0.5, 0.0, 0.3888], ["Ga", 0.6667, 0.3333, 0.3888], ["Ga", 0.8333, 0.6667, 0.3888], ["Ga", 0.8333, 0.1667, 0.3888], ["N", 0.1667, 0.6667, 0.3748], ["N", 0.3333, 1.0, 0.3748], ["N", 0.1667, 0.1667, 0.3748], ["N", 0.3333, 0.5, 0.3748], ["N", 0.5, 0.8333, 0.3748], ["N", 0.5, 0.3333, 0.3748], ["N", 0.6667, 0.6667, 0.3748], ["N", 0.8333, 1.0, 0.3748], ["N", 0.6667, 0.1667, 0.3748], ["N", 0.8333, 0.5, 0.3748], ["N", 0.0, 0.8333, 0.3748], ["N", 1.0, 0.3333, 0.3748], ["H", 0.3333, 1.0, 0.3523], ["H", 0.1667, 0.1667, 0.3523], ["H", 0.3333, 0.5, 0.3523], ["H", 0.5, 0.8333, 0.3523], ["H", 0.6667, 0.6667, 0.3523], ["H", 0.6667, 0.1667, 0.3523], ["H", 0.8333, 0.5, 0.3523], ["H", 0.0, 0.8333, 0.3523], ["H", 1.0, 0.3333, 0.3523], ["Ga", 0.9912, 0.4965, 0.9995], ["Ga", 0.1657, 0.8291, 0.0003], ["Ga", 0.9986, 0.9955, 0.9997], ["Ga", 0.165, 0.3305, 0.9998], ["Ga", 0.3314, 0.6617, 0.9983], ["Ga", 0.3285, 0.1602, 0.003], ["Ga", 0.4987, 0.4954, 0.9996], ["Ga", 0.6644, 0.8274, 0.9983], ["Ga", 0.4972, 0.9956, 0.9996], ["Ga", 0.662, 0.3281, 0.0022], ["Ga", 0.8314, 0.6638, 0.0002], ["Ga", 0.8346, 0.1648, 0.9998], ["N", 0.1619, 0.6613, 0.0135], ["N", 0.3319, 0.9939, 0.0148], ["N", 0.1619, 0.1633, 0.0145], ["N", 0.3316, 0.4951, 0.0137], ["N", 0.4986, 0.8299, 0.0132], ["N", 0.4958, 0.3281, 0.015], ["N", 0.6645, 0.6631, 0.0139], ["N", 0.8315, 0.9963, 0.0131], ["N", 0.6657, 0.1604, 0.0139], ["N", 0.8276, 0.497, 0.0149], ["N", 0.9998, 0.8299, 0.0143], ["N", 0.9988, 0.3326, 0.0134], ["Ga", 0.1663, 0.6659, 0.0565], ["Ga", 0.3333, 0.9986, 0.0575], ["Ga", 0.1654, 0.1663, 0.0573], ["Ga", 0.3333, 0.4996, 0.0566], ["Ga", 0.4999, 0.8326, 0.0563], ["Ga", 0.4998, 0.3335, 0.0576], ["Ga", 0.6665, 0.6665, 0.0568], ["Ga", 0.8329, 0.9991, 0.0565], ["Ga", 0.6666, 0.1652, 0.0571], ["Ga", 0.8333, 0.5003, 0.0574], ["Ga", 0.0002, 0.833, 0.0571], ["Ga", 0.0001, 0.3336, 0.0568], ["N", 0.0, 0.5, 0.0712], ["N", 0.1667, 0.8333, 0.0712], ["N", 0.0, 0.0, 0.0712], ["N", 0.1667, 0.3333, 0.0712], ["N", 0.3333, 0.6667, 0.0712], ["N", 0.3333, 0.1667, 0.0712], ["N", 0.5, 0.5, 0.0712], ["N", 0.6667, 0.8333, 0.0712], ["N", 0.5, 0.0, 0.0712], ["N", 0.6667, 0.3333, 0.0712], ["N", 0.8333, 0.6667, 0.0712], ["N", 0.8333, 0.1667, 0.0712], ["Ga", 0.0, 0.5, 0.1143], ["Ga", 0.1667, 0.8333, 0.1143], ["Ga", 0.0, 0.0, 0.1143], ["Ga", 0.1667, 0.3333, 0.1143], ["Ga", 0.3333, 0.6667, 0.1143], ["Ga", 0.3333, 0.1667, 0.1143], ["Ga", 0.5, 0.5, 0.1143], ["Ga", 0.6667, 0.8333, 0.1143], ["Ga", 0.5, 0.0, 0.1143], ["Ga", 0.6667, 0.3333, 0.1143], ["Ga", 0.8333, 0.6667, 0.1143], ["Ga", 0.8333, 0.1667, 0.1143], ["N", 0.1667, 0.6667, 0.1284], ["N", 0.3333, 1.0, 0.1284], ["N", 0.1667, 0.1667, 0.1284], ["N", 0.3333, 0.5, 0.1284], ["N", 0.5, 0.8333, 0.1284], ["N", 0.5, 0.3333, 0.1284], ["N", 0.6667, 0.6667, 0.1284], ["N", 0.8333, 1.0, 0.1284], ["N", 0.6667, 0.1667, 0.1284], ["N", 0.8333, 0.5, 0.1284], ["N", 0.0, 0.8333, 0.1284], ["N", 1.0, 0.3333, 0.1284], ["Ga", 0.1667, 0.6667, 0.1715], ["Ga", 0.3333, 1.0, 0.1715], ["Ga", 0.1667, 0.1667, 0.1715], ["Ga", 0.3333, 0.5, 0.1715], ["Ga", 0.5, 0.8333, 0.1715], ["Ga", 0.5, 0.3333, 0.1715], ["Ga", 0.6667, 0.6667, 0.1715], ["Ga", 0.8333, 1.0, 0.1715], ["Ga", 0.6667, 0.1667, 0.1715], ["Ga", 0.8333, 0.5, 0.1715], ["Ga", 0.0, 0.8333, 0.1715], ["Ga", 1.0, 0.3333, 0.1715], ["N", 0.0, 0.5, 0.1856], ["N", 0.1667, 0.8333, 0.1856], ["N", 0.0, 0.0, 0.1856], ["N", 0.1667, 0.3333, 0.1856], ["N", 0.3333, 0.6667, 0.1856], ["N", 0.3333, 0.1667, 0.1856], ["N", 0.5, 0.5, 0.1856], ["N", 0.6667, 0.8333, 0.1856], ["N", 0.5, 0.0, 0.1856], ["N", 0.6667, 0.3333, 0.1856], ["N", 0.8333, 0.6667, 0.1856], ["N", 0.8333, 0.1667, 0.1856], ["Ga", 0.0, 0.5, 0.2286], ["Ga", 0.1667, 0.8333, 0.2286], ["Ga", 0.0, 0.0, 0.2286], ["Ga", 0.1667, 0.3333, 0.2286], ["Ga", 0.3333, 0.6667, 0.2286], ["Ga", 0.3333, 0.1667, 0.2286], ["Ga", 0.5, 0.5, 0.2286], ["Ga", 0.6667, 0.8333, 0.2286], ["Ga", 0.5, 0.0, 0.2286], ["Ga", 0.6667, 0.3333, 0.2286], ["Ga", 0.8333, 0.6667, 0.2286], ["Ga", 0.8333, 0.1667, 0.2286], ["N", 0.1667, 0.6667, 0.2427], ["N", 0.3333, 1.0, 0.2427], ["N", 0.1667, 0.1667, 0.2427], ["N", 0.3333, 0.5, 0.2427], ["N", 0.5, 0.8333, 0.2427], ["N", 0.5, 0.3333, 0.2427], ["N", 0.6667, 0.6667, 0.2427], ["N", 0.8333, 1.0, 0.2427], ["N", 0.6667, 0.1667, 0.2427], ["N", 0.8333, 0.5, 0.2427], ["N", 0.0, 0.8333, 0.2427], ["N", 1.0, 0.3333, 0.2427], ["H", 0.3333, 1.0, 0.2652], ["H", 0.1667, 0.1667, 0.2652], ["H", 0.3333, 0.5, 0.2652], ["H", 0.5, 0.8333, 0.2652], ["H", 0.6667, 0.6667, 0.2652], ["H", 0.6667, 0.1667, 0.2652], ["H", 0.8333, 0.5, 0.2652], ["H", 0.0, 0.8333, 0.2652], ["H", 1.0, 0.3333, 0.2652], ["O", 0.1524, 0.8705, 0.7225], ["O", 0.6857, 0.5361, 0.7056], ["Nb", 0.7787, 0.25, 0.8085], ["Nb", 0.5134, 0.2904, 0.8106], ["O", 0.738, 0.4804, 0.913], ["Nb", 0.7835, 0.3663, 0.9311], ["O", 0.2474, 0.5811, 0.8915], ["O", 0.6526, 0.2432, 0.7795], ["O", 0.2959, 0.3954, 0.6981], ["O", 0.4262, 0.6008, 0.7592], ["O", 0.1229, 0.8322, 0.7815], ["Y", 0.5579, 0.8292, 0.7514], ["O", 0.2319, 0.429, 0.8358], ["O", 0.5799, 0.7401, 0.7079], ["O", 0.1265, 0.5989, 0.7745], ["O", 0.9569, 0.4904, 0.9593], ["O", 0.6525, 0.3114, 0.6599], ["O", 0.6313, 0.0112, 0.7064], ["O", 0.1491, 0.9832, 0.9108], ["Y", 0.9964, 0.9976, 0.8769], ["O", 0.4967, 0.9949, 0.6593], ["O", 0.0018, 0.9746, 0.9592], ["O", 0.107, 0.1256, 0.8406], ["O", 0.8732, 0.8087, 0.7059], ["O", 0.801, 0.893, 0.846], ["Nb", 0.6958, 0.1982, 0.6883], ["O", 0.4397, 0.3602, 0.8369], ["Nb", 0.3028, 0.4708, 0.8755], ["Nb", 0.6106, 0.824, 0.8573], ["Y", 0.6726, 0.9875, 0.9306], ["O", 0.1545, 0.3044, 0.9582], ["O", 0.3101, 0.0013, 0.852], ["O", 0.3861, 0.8702, 0.7624], ["Nb", 0.9807, 0.4433, 0.7473], ["O", 0.8342, 0.6921, 0.6552], ["O", 0.9386, 0.3035, 0.7756], ["O", 0.1421, 0.4285, 0.7322], ["Y", 0.0008, 0.7066, 0.6861], ["Y", 0.4388, 0.5349, 0.8079], ["O", 0.8491, 0.7428, 0.801], ["O", 0.606, 0.7867, 0.8038], ["O", 0.0126, 0.0312, 0.7864], ["Y", 0.6497, 0.644, 0.9278], ["O", 0.3601, 0.7795, 0.7079], ["Nb", 0.12, 0.1876, 0.6826], ["Nb", 0.3371, 0.011, 0.9354], ["O", 0.985, 0.1395, 0.7103], ["O", 0.1625, 0.698, 0.843], ["Nb", 0.0076, 0.243, 0.9281], ["O", 0.5038, 0.4828, 0.9595], ["Nb", 0.7044, 0.694, 0.6849], ["Y", 0.3478, 0.3136, 0.9326], ["Y", 0.4794, 0.3578, 0.6855], ["O", 0.5476, 0.5417, 0.6577], ["Y", 0.9901, 0.6384, 0.8087], ["Y", 0.1917, 0.5344, 0.6856], ["Nb", 0.2032, 0.7732, 0.7518], ["O", 0.1725, 0.8551, 0.6592], ["Y", 0.0014, 0.9801, 0.737], ["O", 0.3239, 0.1817, 0.6583], ["Nb", 0.8136, 0.8837, 0.7998], ["O", 0.0272, 0.5445, 0.6597], ["O", 0.5632, 0.9572, 0.8555], ["O", 0.4835, 0.9986, 0.9573], ["O", 0.8633, 0.8063, 0.9073], ["O", 0.024, 0.0408, 0.6565], ["O", 0.9045, 0.4182, 0.824], ["O", 0.5835, 0.4531, 0.7877], ["O", 0.9805, 0.3819, 0.9138], ["O", 0.8442, 0.6835, 0.9594], ["O", 0.7791, 0.9014, 0.7588], ["Nb", 0.51, 0.843, 0.6812], ["O", 0.4521, 0.4869, 0.9001], ["O", 0.8509, 0.1697, 0.9579], ["O", 0.4692, 0.6344, 0.8516], ["O", 0.0601, 0.7178, 0.9048], ["O", 0.8203, 0.3336, 0.7175], ["O", 0.3117, 0.6468, 0.9595], ["O", 0.531, 0.1981, 0.7078], ["O", 0.4519, 0.3704, 0.7352], ["O", 0.3669, 0.1484, 0.792], ["O", 0.348, 0.9024, 0.9027], ["O", 0.0794, 0.6119, 0.7191], ["O", 0.206, 0.1188, 0.7101], ["O", 0.2538, 0.3392, 0.7788], ["Nb", 0.3192, 0.4241, 0.7422], ["Y", 0.1771, 0.0062, 0.815], ["O", 0.6628, 0.8221, 0.9579], ["O", 0.6604, 0.83, 0.6575], ["O", 0.1333, 0.3384, 0.6562], ["O", 0.1709, 0.8356, 0.9577], ["O", 0.1734, 0.2943, 0.8998], ["Y", 0.0718, 0.2485, 0.8093], ["Nb", 0.1764, 0.8209, 0.8709], ["Nb", 0.9932, 0.8307, 0.9354], ["O", 0.6213, 0.8116, 0.8978], ["O", 0.0367, 0.8421, 0.8503], ["O", 0.6622, 0.3129, 0.9622], ["O", 0.8057, 0.1832, 0.659], ["O", 0.8919, 0.0811, 0.9068], ["Y", 0.1517, 0.6165, 0.9318], ["O", 0.8711, 0.5172, 0.7637], ["O", 0.3656, 0.6887, 0.6562], ["O", 0.6264, 0.2359, 0.8358], ["Y", 0.3177, 0.0146, 0.6902], ["Y", 0.6562, 0.3887, 0.745], ["Y", 0.5129, 0.1099, 0.875], ["O", 0.6899, 0.1898, 0.9094], ["O", 0.4249, 0.1743, 0.9121], ["O", 0.8256, 0.1129, 0.8152], ["O", 0.3138, 0.1362, 0.9627]]}, "structure_after_r2scan": {"lattice_angstrom": [[9.567, 5.524, 0.0], [-9.567, 5.524, 0.0], [0.0, 0.0, 45.44]], "sites_fractional": [["Ga", 0.0037, 0.5077, 0.6197], ["Ga", 0.1699, 0.8391, 0.6186], ["Ga", 0.0039, 0.0055, 0.6169], ["Ga", 0.1635, 0.3368, 0.6162], ["Ga", 0.3382, 0.6727, 0.6158], ["Ga", 0.3331, 0.1727, 0.6178], ["Ga", 0.5074, 0.5104, 0.6177], ["Ga", 0.6703, 0.8383, 0.6164], ["Ga", 0.501, 0.0044, 0.6173], ["Ga", 0.6679, 0.3344, 0.6191], ["Ga", 0.8345, 0.6717, 0.6152], ["Ga", 0.8332, 0.1725, 0.6186], ["N", 0.1704, 0.6729, 0.6036], ["N", 0.3355, 0.0061, 0.604], ["N", 0.1688, 0.1729, 0.6026], ["N", 0.3359, 0.503, 0.6038], ["N", 0.5043, 0.8401, 0.6028], ["N", 0.5032, 0.3394, 0.6044], ["N", 0.6696, 0.6736, 0.6019], ["N", 0.8364, 0.007, 0.6041], ["N", 0.6664, 0.1692, 0.6034], ["N", 0.8343, 0.5021, 0.6044], ["N", 0.0042, 0.839, 0.6031], ["N", 0.9972, 0.339, 0.6035], ["Ga", 0.1665, 0.6673, 0.5607], ["Ga", 0.3335, 0.0006, 0.5608], ["Ga", 0.1673, 0.1675, 0.5601], ["Ga", 0.3339, 0.5001, 0.5605], ["Ga", 0.5008, 0.8347, 0.56], ["Ga", 0.5007, 0.3341, 0.5611], ["Ga", 0.6667, 0.6674, 0.5596], ["Ga", 0.8339, 0.0014, 0.5607], ["Ga", 0.6667, 0.1671, 0.5606], ["Ga", 0.8335, 0.4994, 0.561], ["Ga", 0.0012, 0.8345, 0.5603], ["Ga", 0.999, 0.3342, 0.5607], ["N", 0.0, 0.5, 0.5462], ["N", 0.1667, 0.8333, 0.5462], ["N", 0.0, 0.0, 0.5462], ["N", 0.1667, 0.3333, 0.5462], ["N", 0.3333, 0.6667, 0.5462], ["N", 0.3333, 0.1667, 0.5462], ["N", 0.5, 0.5, 0.5462], ["N", 0.6667, 0.8333, 0.5462], ["N", 0.5, 0.0, 0.5462], ["N", 0.6667, 0.3333, 0.5462], ["N", 0.8333, 0.6667, 0.5462], ["N", 0.8333, 0.1667, 0.5462], ["Ga", 0.0, 0.5, 0.5032], ["Ga", 0.1667, 0.8333, 0.5032], ["Ga", 0.0, 0.0, 0.5032], ["Ga", 0.1667, 0.3333, 0.5032], ["Ga", 0.3333, 0.6667, 0.5032], ["Ga", 0.3333, 0.1667, 0.5032], ["Ga", 0.5, 0.5, 0.5032], ["Ga", 0.6667, 0.8333, 0.5032], ["Ga", 0.5, 0.0, 0.5032], ["Ga", 0.6667, 0.3333, 0.5032], ["Ga", 0.8333, 0.6667, 0.5032], ["Ga", 0.8333, 0.1667, 0.5032], ["N", 0.1667, 0.6667, 0.4891], ["N", 0.3333, 1.0, 0.4891], ["N", 0.1667, 0.1667, 0.4891], ["N", 0.3333, 0.5, 0.4891], ["N", 0.5, 0.8333, 0.4891], ["N", 0.5, 0.3333, 0.4891], ["N", 0.6667, 0.6667, 0.4891], ["N", 0.8333, 1.0, 0.4891], ["N", 0.6667, 0.1667, 0.4891], ["N", 0.8333, 0.5, 0.4891], ["N", 0.0, 0.8333, 0.4891], ["N", 1.0, 0.3333, 0.4891], ["Ga", 0.1667, 0.6667, 0.446], ["Ga", 0.3333, 1.0, 0.446], ["Ga", 0.1667, 0.1667, 0.446], ["Ga", 0.3333, 0.5, 0.446], ["Ga", 0.5, 0.8333, 0.446], ["Ga", 0.5, 0.3333, 0.446], ["Ga", 0.6667, 0.6667, 0.446], ["Ga", 0.8333, 1.0, 0.446], ["Ga", 0.6667, 0.1667, 0.446], ["Ga", 0.8333, 0.5, 0.446], ["Ga", 0.0, 0.8333, 0.446], ["Ga", 1.0, 0.3333, 0.446], ["N", 0.0, 0.5, 0.4319], ["N", 0.1667, 0.8333, 0.4319], ["N", 0.0, 0.0, 0.4319], ["N", 0.1667, 0.3333, 0.4319], ["N", 0.3333, 0.6667, 0.4319], ["N", 0.3333, 0.1667, 0.4319], ["N", 0.5, 0.5, 0.4319], ["N", 0.6667, 0.8333, 0.4319], ["N", 0.5, 0.0, 0.4319], ["N", 0.6667, 0.3333, 0.4319], ["N", 0.8333, 0.6667, 0.4319], ["N", 0.8333, 0.1667, 0.4319], ["Ga", 0.0, 0.5, 0.3888], ["Ga", 0.1667, 0.8333, 0.3888], ["Ga", 0.0, 0.0, 0.3888], ["Ga", 0.1667, 0.3333, 0.3888], ["Ga", 0.3333, 0.6667, 0.3888], ["Ga", 0.3333, 0.1667, 0.3888], ["Ga", 0.5, 0.5, 0.3888], ["Ga", 0.6667, 0.8333, 0.3888], ["Ga", 0.5, 0.0, 0.3888], ["Ga", 0.6667, 0.3333, 0.3888], ["Ga", 0.8333, 0.6667, 0.3888], ["Ga", 0.8333, 0.1667, 0.3888], ["N", 0.1667, 0.6667, 0.3748], ["N", 0.3333, 1.0, 0.3748], ["N", 0.1667, 0.1667, 0.3748], ["N", 0.3333, 0.5, 0.3748], ["N", 0.5, 0.8333, 0.3748], ["N", 0.5, 0.3333, 0.3748], ["N", 0.6667, 0.6667, 0.3748], ["N", 0.8333, 1.0, 0.3748], ["N", 0.6667, 0.1667, 0.3748], ["N", 0.8333, 0.5, 0.3748], ["N", 0.0, 0.8333, 0.3748], ["N", 1.0, 0.3333, 0.3748], ["H", 0.3333, 1.0, 0.3523], ["H", 0.1667, 0.1667, 0.3523], ["H", 0.3333, 0.5, 0.3523], ["H", 0.5, 0.8333, 0.3523], ["H", 0.6667, 0.6667, 0.3523], ["H", 0.6667, 0.1667, 0.3523], ["H", 0.8333, 0.5, 0.3523], ["H", 0.0, 0.8333, 0.3523], ["H", 1.0, 0.3333, 0.3523], ["Ga", 0.9914, 0.4963, 0.9995], ["Ga", 0.1658, 0.829, 0.0004], ["Ga", 0.9987, 0.9953, 0.9998], ["Ga", 0.1649, 0.3298, 0.9999], ["Ga", 0.3311, 0.6614, 0.9984], ["Ga", 0.3291, 0.1604, 0.003], ["Ga", 0.4992, 0.4956, 0.9995], ["Ga", 0.6643, 0.8275, 0.9982], ["Ga", 0.4971, 0.9957, 0.9994], ["Ga", 0.6627, 0.3282, 0.0021], ["Ga", 0.8315, 0.6638, 0.0004], ["Ga", 0.8345, 0.1646, 0.9997], ["N", 0.162, 0.6613, 0.0136], ["N", 0.3321, 0.994, 0.0148], ["N", 0.1623, 0.1629, 0.0146], ["N", 0.3319, 0.4949, 0.0137], ["N", 0.4985, 0.83, 0.0131], ["N", 0.4965, 0.3283, 0.0149], ["N", 0.6649, 0.6634, 0.0138], ["N", 0.8319, 0.9964, 0.0131], ["N", 0.6658, 0.1603, 0.0138], ["N", 0.828, 0.497, 0.0149], ["N", 1.0, 0.8299, 0.0144], ["N", 0.9989, 0.3323, 0.0134], ["Ga", 0.1662, 0.6659, 0.0566], ["Ga", 0.3334, 0.9986, 0.0575], ["Ga", 0.1655, 0.1663, 0.0573], ["Ga", 0.3333, 0.4996, 0.0566], ["Ga", 0.4999, 0.8328, 0.0563], ["Ga", 0.4998, 0.3336, 0.0575], ["Ga", 0.6664, 0.6665, 0.0567], ["Ga", 0.8329, 0.9992, 0.0565], ["Ga", 0.6665, 0.1651, 0.057], ["Ga", 0.8332, 0.5004, 0.0574], ["Ga", 0.0002, 0.833, 0.0571], ["Ga", 0.0001, 0.3335, 0.0567], ["N", 0.0, 0.5, 0.0712], ["N", 0.1667, 0.8333, 0.0712], ["N", 0.0, 0.0, 0.0712], ["N", 0.1667, 0.3333, 0.0712], ["N", 0.3333, 0.6667, 0.0712], ["N", 0.3333, 0.1667, 0.0712], ["N", 0.5, 0.5, 0.0712], ["N", 0.6667, 0.8333, 0.0712], ["N", 0.5, 0.0, 0.0712], ["N", 0.6667, 0.3333, 0.0712], ["N", 0.8333, 0.6667, 0.0712], ["N", 0.8333, 0.1667, 0.0712], ["Ga", 0.0, 0.5, 0.1143], ["Ga", 0.1667, 0.8333, 0.1143], ["Ga", 0.0, 0.0, 0.1143], ["Ga", 0.1667, 0.3333, 0.1143], ["Ga", 0.3333, 0.6667, 0.1143], ["Ga", 0.3333, 0.1667, 0.1143], ["Ga", 0.5, 0.5, 0.1143], ["Ga", 0.6667, 0.8333, 0.1143], ["Ga", 0.5, 0.0, 0.1143], ["Ga", 0.6667, 0.3333, 0.1143], ["Ga", 0.8333, 0.6667, 0.1143], ["Ga", 0.8333, 0.1667, 0.1143], ["N", 0.1667, 0.6667, 0.1284], ["N", 0.3333, 1.0, 0.1284], ["N", 0.1667, 0.1667, 0.1284], ["N", 0.3333, 0.5, 0.1284], ["N", 0.5, 0.8333, 0.1284], ["N", 0.5, 0.3333, 0.1284], ["N", 0.6667, 0.6667, 0.1284], ["N", 0.8333, 1.0, 0.1284], ["N", 0.6667, 0.1667, 0.1284], ["N", 0.8333, 0.5, 0.1284], ["N", 0.0, 0.8333, 0.1284], ["N", 1.0, 0.3333, 0.1284], ["Ga", 0.1667, 0.6667, 0.1715], ["Ga", 0.3333, 1.0, 0.1715], ["Ga", 0.1667, 0.1667, 0.1715], ["Ga", 0.3333, 0.5, 0.1715], ["Ga", 0.5, 0.8333, 0.1715], ["Ga", 0.5, 0.3333, 0.1715], ["Ga", 0.6667, 0.6667, 0.1715], ["Ga", 0.8333, 1.0, 0.1715], ["Ga", 0.6667, 0.1667, 0.1715], ["Ga", 0.8333, 0.5, 0.1715], ["Ga", 0.0, 0.8333, 0.1715], ["Ga", 1.0, 0.3333, 0.1715], ["N", 0.0, 0.5, 0.1856], ["N", 0.1667, 0.8333, 0.1856], ["N", 0.0, 0.0, 0.1856], ["N", 0.1667, 0.3333, 0.1856], ["N", 0.3333, 0.6667, 0.1856], ["N", 0.3333, 0.1667, 0.1856], ["N", 0.5, 0.5, 0.1856], ["N", 0.6667, 0.8333, 0.1856], ["N", 0.5, 0.0, 0.1856], ["N", 0.6667, 0.3333, 0.1856], ["N", 0.8333, 0.6667, 0.1856], ["N", 0.8333, 0.1667, 0.1856], ["Ga", 0.0, 0.5, 0.2286], ["Ga", 0.1667, 0.8333, 0.2286], ["Ga", 0.0, 0.0, 0.2286], ["Ga", 0.1667, 0.3333, 0.2286], ["Ga", 0.3333, 0.6667, 0.2286], ["Ga", 0.3333, 0.1667, 0.2286], ["Ga", 0.5, 0.5, 0.2286], ["Ga", 0.6667, 0.8333, 0.2286], ["Ga", 0.5, 0.0, 0.2286], ["Ga", 0.6667, 0.3333, 0.2286], ["Ga", 0.8333, 0.6667, 0.2286], ["Ga", 0.8333, 0.1667, 0.2286], ["N", 0.1667, 0.6667, 0.2427], ["N", 0.3333, 1.0, 0.2427], ["N", 0.1667, 0.1667, 0.2427], ["N", 0.3333, 0.5, 0.2427], ["N", 0.5, 0.8333, 0.2427], ["N", 0.5, 0.3333, 0.2427], ["N", 0.6667, 0.6667, 0.2427], ["N", 0.8333, 1.0, 0.2427], ["N", 0.6667, 0.1667, 0.2427], ["N", 0.8333, 0.5, 0.2427], ["N", 0.0, 0.8333, 0.2427], ["N", 1.0, 0.3333, 0.2427], ["H", 0.3333, 1.0, 0.2652], ["H", 0.1667, 0.1667, 0.2652], ["H", 0.3333, 0.5, 0.2652], ["H", 0.5, 0.8333, 0.2652], ["H", 0.6667, 0.6667, 0.2652], ["H", 0.6667, 0.1667, 0.2652], ["H", 0.8333, 0.5, 0.2652], ["H", 0.0, 0.8333, 0.2652], ["H", 1.0, 0.3333, 0.2652], ["O", 0.153, 0.866, 0.7223], ["O", 0.6851, 0.5341, 0.7055], ["Nb", 0.7792, 0.2472, 0.8086], ["Nb", 0.5148, 0.2868, 0.8101], ["O", 0.7403, 0.4791, 0.9128], ["Nb", 0.7845, 0.3644, 0.931], ["O", 0.2497, 0.5862, 0.8911], ["O", 0.6533, 0.2445, 0.7799], ["O", 0.2932, 0.3899, 0.6985], ["O", 0.4273, 0.5972, 0.7594], ["O", 0.1241, 0.8304, 0.7812], ["Y", 0.5576, 0.8253, 0.7513], ["O", 0.2339, 0.427, 0.8362], ["O", 0.5815, 0.739, 0.7078], ["O", 0.1264, 0.5958, 0.7744], ["O", 0.9585, 0.4893, 0.9594], ["O", 0.65, 0.3077, 0.6598], ["O", 0.6286, 0.0083, 0.7065], ["O", 0.1503, 0.9841, 0.9115], ["Y", 0.9953, 0.9932, 0.8769], ["O", 0.4974, 0.9929, 0.6594], ["O", 0.0016, 0.9743, 0.9595], ["O", 0.108, 0.1244, 0.841], ["O", 0.8743, 0.8057, 0.7061], ["O", 0.8031, 0.8928, 0.846], ["Nb", 0.6937, 0.1942, 0.6881], ["O", 0.4418, 0.3564, 0.8368], ["Nb", 0.3031, 0.4725, 0.8758], ["Nb", 0.6114, 0.8225, 0.8567], ["Y", 0.672, 0.9849, 0.93], ["O", 0.1541, 0.302, 0.9585], ["O", 0.3115, 0.9983, 0.8519], ["O", 0.3863, 0.8657, 0.763], ["Nb", 0.9789, 0.439, 0.7469], ["O", 0.8365, 0.6913, 0.6553], ["O", 0.936, 0.2999, 0.7754], ["O", 0.1428, 0.4265, 0.7329], ["Y", 0.0025, 0.7042, 0.686], ["Y", 0.4397, 0.5307, 0.8081], ["O", 0.8527, 0.7435, 0.8013], ["O", 0.6077, 0.7851, 0.8045], ["O", 0.0134, 0.0299, 0.7868], ["Y", 0.6506, 0.6439, 0.9277], ["O", 0.3615, 0.7756, 0.7084], ["Nb", 0.121, 0.1835, 0.6827], ["Nb", 0.3367, 0.0109, 0.9354], ["O", 0.9868, 0.1369, 0.7105], ["O", 0.1621, 0.6949, 0.8425], ["Nb", 0.0075, 0.2415, 0.9284], ["O", 0.5046, 0.4831, 0.9594], ["Nb", 0.7063, 0.6922, 0.6849], ["Y", 0.3485, 0.3138, 0.9326], ["Y", 0.4792, 0.3559, 0.6854], ["O", 0.5479, 0.54, 0.6577], ["Y", 0.9899, 0.6361, 0.8082], ["Y", 0.1919, 0.5301, 0.6857], ["Nb", 0.2045, 0.7695, 0.7518], ["O", 0.1738, 0.8532, 0.6591], ["Y", 0.0031, 0.9764, 0.7373], ["O", 0.3225, 0.1794, 0.6585], ["Nb", 0.8151, 0.883, 0.7999], ["O", 0.0286, 0.5419, 0.6596], ["O", 0.5629, 0.9551, 0.8558], ["O", 0.483, 0.998, 0.9574], ["O", 0.8654, 0.8032, 0.9073], ["O", 0.0237, 0.0363, 0.6567], ["O", 0.907, 0.4148, 0.8238], ["O", 0.5828, 0.4503, 0.7873], ["O", 0.9783, 0.3795, 0.9139], ["O", 0.8457, 0.6828, 0.9596], ["O", 0.7793, 0.898, 0.759], ["Nb", 0.5102, 0.8397, 0.6811], ["O", 0.4526, 0.4881, 0.9003], ["O", 0.8498, 0.1686, 0.9579], ["O", 0.4711, 0.6318, 0.8517], ["O", 0.0638, 0.7199, 0.9048], ["O", 0.8191, 0.3291, 0.7174], ["O", 0.311, 0.6461, 0.9595], ["O", 0.5311, 0.1965, 0.7077], ["O", 0.4509, 0.3671, 0.735], ["O", 0.3666, 0.1452, 0.7918], ["O", 0.3502, 0.9032, 0.9029], ["O", 0.0794, 0.6074, 0.7189], ["O", 0.2065, 0.115, 0.7104], ["O", 0.2541, 0.336, 0.7794], ["Nb", 0.318, 0.4198, 0.7426], ["Y", 0.1777, 0.0046, 0.8151], ["O", 0.6634, 0.822, 0.9578], ["O", 0.6608, 0.8284, 0.6575], ["O", 0.1344, 0.335, 0.6563], ["O", 0.1705, 0.8342, 0.9581], ["O", 0.1748, 0.2987, 0.9004], ["Y", 0.0723, 0.2475, 0.8097], ["Nb", 0.1785, 0.8176, 0.8706], ["Nb", 0.9945, 0.8303, 0.9359], ["O", 0.6243, 0.8098, 0.8973], ["O", 0.0392, 0.8416, 0.8507], ["O", 0.6645, 0.3141, 0.9623], ["O", 0.8042, 0.1793, 0.659], ["O", 0.8937, 0.0793, 0.9071], ["Y", 0.152, 0.615, 0.9319], ["O", 0.8721, 0.5154, 0.7634], ["O", 0.3645, 0.6867, 0.6563], ["O", 0.6274, 0.2336, 0.8359], ["Y", 0.3181, 0.0119, 0.6903], ["Y", 0.6555, 0.3864, 0.7447], ["Y", 0.5136, 0.1097, 0.8749], ["O", 0.6893, 0.1869, 0.9096], ["O", 0.4248, 0.1739, 0.912], ["O", 0.8259, 0.1098, 0.8153], ["O", 0.3162, 0.1376, 0.9628]]}, "definitions": "The barrier for holes is the channel's valence edge less the insulator's, and that for electrons is the insulator's conduction edge less the channel's. By our own rule, the glass's valence edge passes over one filled level for every 20 anions, which in oxides usually puts it 0.2 to 0.7 eV under the highest, and with nitrogen can put it further. Its conduction edge passes over up to as many empty levels that are spread over fewer than ten atoms.", "run_times": ["r²SCAN and HSE06 on the channel's crystal (4 atoms): 11 s on 16 vCPUs (Intel Xeon).", "melt, quench and vibrations of the glass with PET-MAD, 6 runs (96 atoms): 883 to 2,058 s each on 4 vCPUs (AMD EPYC, Intel Xeon).", "r²SCAN relaxation of the glass in the DFT code, 6 runs (96 atoms): 120 to 1,867 s each on 16 vCPUs (AMD EPYC, Intel Xeon).", "levels of the glass in the DFT code, once with HSE06 and twice with dielectric-dependent PBE0, 6 runs (96 atoms): 196 to 707 s each on 16 vCPUs (AMD EPYC, Intel Xeon).", "melt and quench of the insulator on the channel with PET-MAD, 10 runs (279 atoms): 805 to 2,415 s each on 16 vCPUs (AMD EPYC, Intel Xeon).", "r²SCAN relaxation of the stack in the DFT code, 10 runs (369 atoms): 397 to 847 s each on 16 vCPUs (AMD EPYC, Intel Xeon)."]}